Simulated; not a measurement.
{"formula": "C16H13Cl2P", "space_group": "P-1", "property": "Bader charges", "method": {"name": "r²SCAN+rVV10, with Bader's analysis of the density", "program": "our DFT code", "known_error": "In our tests on over 100 crystals, our DFT code's and VASP's mean charges of an element differed by 0.01 e in the median, and by about 0.3 e at most, in perchlorates, where our DFT code's match a calculation with all the electrons."}, "notes": ["Sites are numbered by element in the order of the structure's list, and are given only where an element's atoms differ by 0.05 e or more.", "A Bader charge is not an oxidation state: in a salt it's usually smaller, and in an alloy it also counts how the atoms share the space.", "Our own script averages the atoms' charges, and gives any maximum of the density on a bond between two like atoms of a non-metal or metalloid to those atoms.", "The remaining notes are on the crystal's structure and ground state.", "In a crystal of molecules, the gap in r²SCAN+rVV10 was typically 35 to 45% narrower than by G₀W₀ in our tests."], "structure": {"cell": {"a": 7.333, "b": 8.148, "c": 11.912, "alpha": 83.66, "beta": 84.9, "gamma": 85.86}, "sites": [["C", "2i", -0.0212, 0.3826, 0.1907], ["C", "2i", -0.0015, 0.0416, 0.1851], ["C", "2i", 0.0829, 0.8899, 0.7179], ["C", "2i", 0.0928, 0.7175, 0.7165], ["C", "2i", 0.0601, 0.3134, 0.0952], ["C", "2i", 0.0694, 0.1427, 0.0926], ["C", "2i", 0.1533, -0.0043, 0.6246], ["C", "2i", 0.2109, 0.0924, 0.547], ["C", "2i", 0.2514, 0.3771, 0.4657], ["C", "2i", 0.2768, 0.2065, 0.4575], ["C", "2i", 0.2803, 0.6723, 0.3978], ["C", "2i", 0.3157, 0.4928, 0.3794], ["C", "2i", 0.3652, 0.1517, 0.3581], ["C", "2i", 0.4082, 0.4349, 0.2806], ["C", "2i", 0.4288, 0.263, 0.2691], ["C", "2i", 0.4878, 0.804, 0.8377], ["H", "2i", -0.0272, 0.5154, 0.1931], ["H", "2i", 0.0049, 0.9086, 0.1841], ["H", "2i", 0.1574, 0.664, 0.6425], ["H", "2i", 0.118, 0.3925, 0.0235], ["H", "2i", 0.1338, 0.088, 0.0188], ["H", "2i", 0.1795, 0.4194, 0.5419], ["H", "2i", 0.1522, 0.69, 0.4504], ["H", "2i", 0.27, 0.7528, 0.3193], ["H", "2i", 0.3466, 0.7709, 0.8591], ["H", "2i", 0.3824, 0.0203, 0.35], ["H", "2i", 0.3901, 0.7144, 0.442], ["H", "2i", 0.435, 0.2436, 0.0901], ["H", "2i", 0.4893, 0.9385, 0.829], ["P", "2i", 0.4894, 0.4403, 0.8417], ["Cl", "2i", 0.284, 0.7093, 0.105], ["Cl", "2i", 0.3535, 0.2707, 0.7659]], "relaxed_in": "r²SCAN+rVV10", "starting_structure": "a measured one from the Crystallography Open Database"}, "values": {"mean_charges_e": {"C": -0.07, "H": 0.05, "P": 1.59, "Cl": -0.57}, "charges_of_unlike_sites_e": {"C1": -0.03, "C2": -0.03, "C3": 0.09, "C4": -0.02, "C5": -0.04, "C6": -0.03, "C7": -0.2, "C8": -0.18, "C9": -0.02, "C10": 0.08, "C11": -0.02, "C12": 0.01, "C13": 0.0, "C14": -0.66, "C15": 0.0, "C16": -0.03}, "mean_basin_volumes_Å3": {"C": 11.0, "H": 6.7, "P": 16.8, "Cl": 30.8}}, "ground_state": {"method": "r²SCAN+rVV10", "program": "our DFT code", "energy_above_hull_meV_per_atom": 199, "magnetic_order": "none"}, "notes_on_the_results": {"notes": ["The basins leave out 3% of the cell, where the density is under 0.001 electrons per bohr³.", "The remaining notes are on the crystal's structure and ground state.", "Its volume ends 8% smaller than in the measured structure from which it began. The calculation leaves out thermal and zero-point expansion."]}, "run_times": {"this_property": ["Our DFT code, r²SCAN+rVV10 single point with Bader charges (64 atoms, 64 k-points): 29 s on 16 vCPUs (AMD EPYC)."]}}